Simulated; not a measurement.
{"formula": "Sc2CoSn6", "space_group": "Cmmm", "property": "relaxed structure and formation energy", "method": {"name": "r²SCAN", "program": "dft", "known_error": "On alloys and other crystals with few anions or none in our tests, it missed measured formation enthalpies by 0.05 eV per atom and volumes by 1.5% on average. Its competing phases and elements may have used any of our builds. Put on one zero, their energies agreed within 0.13 meV per atom in nine of ten, but about one magnetic run in fifty ended in another state."}, "notes": ["A learned potential took the relaxation's first steps, and DFT finished it. No distortion of lower symmetry was looked for, except any that an order of spins or orbitals brings, so the crystal may be unstable against one.", "The values with spin–orbit coupling rest on a further run, with no atom moved. All the others leave it out.", "The hull is built from a list of measured and predicted phases of these elements, in the same method. Most of those were relaxed by a learned potential and then loosely by DFT, which in a few left the potential's cell as it was.", "In our tests the cohesive energies of 22 transition metals missed by 0.4 eV per atom on average, and a compound carries its elements' errors in proportion.", "The states at the Fermi level are averaged over about 0.1 eV.", "A label such as Sn1 counts that element's sites, in the structure's order.", "The formation energy is relative to hcp Sc (ferromagnetic in r²SCAN, unlike the real metal; the moments lower that metal by about 40 meV per Sc atom), ferromagnetic fcc Co (lower in r²SCAN than its usual form) and grey Sn.", "Our list of phases has no other structure of this formula, so none was compared.", "r²SCAN puts the magnetic metals Cr, Fe and Co too low in energy beside many of their compounds, so one that has been made can seem unstable, most of all where that element is among its competing phases. In our tests, the formation energies of CoSb, Co₂P, Zr₂Co, HfCo₂, FeGe, FeSi and Cr₃Si lay about 0.1 to 0.2 eV per atom above measured ones, but those of Pt's alloys with Cr or Fe (CrPt₃, FePt, FePt₃ and Fe₃Pt) lay about as far below. r²SCAN puts grey tin, the reference for Sn, about 0.1 eV per atom too far below white tin, the metal (against the real difference in Mehl et al., arXiv:2010.07168). So a metal's formation energy can be about 0.1 eV too high for each Sn atom, as our fit to measured intermetallics also finds, with a wide scatter. That changes its energy above the hull only where elemental Sn is a competing phase."], "structure": {"cell": {"a": 4.241, "b": 22.128, "c": 4.276}, "sites": [["Sc", "4i", 0, 0.1791, 0], ["Co", "2c", 0.5, 0, 0.5], ["Sn", "4i", 0, 0.4294, 0], ["Sn", "4j", 0, 0.071, 0.5], ["Sn", "4j", 0, 0.2955, 0.5]], "relaxed_in": "r²SCAN", "before_relaxation": {"source": "a calculated one, made by putting other elements into a structure from the Materials Project or the Crystallography Open Database and relaxing it with the learned potential PET-OMat", "space_group": "Cmmm", "cell": {"a": 4.29, "b": 22.009, "c": 4.309}, "sites": [["Sc", "4i", 0, 0.1808, 0], ["Co", "2c", 0.5, 0, 0.5], ["Sn", "4i", 0, 0.4282, 0], ["Sn", "4j", 0, 0.0723, 0.5], ["Sn", "4j", 0, 0.2966, 0.5]]}}, "values": {"formation_energy_eV_per_atom": -0.29, "energy_above_hull_meV_per_atom": 28, "cohesive_energy_eV_per_atom": 3.88, "band_gap_eV": 0.0, "states_at_fermi_level_per_eV_per_atom": 0.43, "unenhanced_sommerfeld_coefficient_mJ_per_K2_per_mol_of_atoms": 1.02, "density_g_per_cm3": 7.13, "volume_Å3_per_atom": 22.29, "magnetic_order": "none", "formation_energy_with_spin_orbit_eV_per_atom": -0.289, "band_gap_with_spin_orbit_eV": 0.0, "states_at_fermi_level_with_spin_orbit_per_eV_per_atom": 0.43, "dimensions_of_bonding": 3, "is_polar": false, "nearest_neighbours_Å": {"Co–Sn": 2.64, "Sn–Sn": 2.92, "Sc–Sn": 3.06}, "neighbours": {"Sc": "10 Sn at 3.06 to 3.35 Å", "Co": "8 Sn (4 at 2.64 and 4 at 2.65 Å) [cube]", "Sn1": "2 Co at 2.65 Å (108° apart), 7 Sn (4 at 3.01, 1 at 3.12 and 2 at 3.65 Å) and 2 Sc at 3.20 Å", "Sn2": "2 Co at 2.64 Å (107° apart), 7 Sn (4 at 3.01, 1 at 3.14 and 2 at 3.64 Å) and 2 Sc at 3.21 Å", "Sn3": "6 Sn (2 at 2.92, 2 at 3.64 and 2 at 3.65 Å) and 6 Sc (4 at 3.06 and 2 at 3.35 Å) [distorted cuboctahedron]"}, "shortest_distances_of_other_pairs_Å": {"Sc–Sc": 3.79}, "lowest_mixture_of_other_formulas": [{"formula": "ScSn2", "space_group": "I4_1/amd", "share_of_atoms": 0.5, "formation_energy_eV_per_atom": -0.473, "structure_is_from": "the Materials Project"}, {"formula": "Sn", "share_of_atoms": 0.278}, {"formula": "ScCo2Sn", "space_group": "Fm-3m", "share_of_atoms": 0.222, "formation_energy_eV_per_atom": -0.364, "structure_is_from": "the Materials Project"}], "energy_above_that_mixture_meV_per_atom": 28}, "notes_on_the_results": {"notes": ["No lower state came from starting with parallel or opposed spins. The first, coarse run had moments, which died in the relaxation."]}, "run_times": {"relaxation_and_ground_state": ["r²SCAN single point, 10 runs: from 11 s (9 atoms, 288 k-points, light settings) to 84 s (18 atoms, 80 k-points, spin-polarised, light settings) on 4 vCPUs, summing to 5.8 min.", "r²SCAN single point (18 atoms, 144 k-points, spin-polarised, light settings): 4 s on one H100 GPU.", "r²SCAN relaxation, 2 runs (9 atoms): 30 s (480 k-points, 4 steps) and 32 s (243 k-points, spin-polarised, 5 steps) on 4 vCPUs (AMD EPYC 9R45).", "r²SCAN relaxation (9 atoms, 243 k-points, spin-polarised, 5 steps): 4 s on one H100 GPU.", "r²SCAN single point with band energies (9 atoms, 243 k-points, bands at 254 k-points): 54 s on 4 vCPUs (Intel Xeon Platinum 8259CL).", "r²SCAN single point with density of states (9 atoms, 100 k-points, 800-point k-mesh for the density of states): 28 s on 4 vCPUs (Intel Xeon 6975P-C).", "r²SCAN+SOC single point with density of states (9 atoms, 100 k-points, 800-point k-mesh for the density of states): 22 s on 16 vCPUs (AMD EPYC).", "Together these used 39 vCPU-minutes and 8 s of an H100."]}}